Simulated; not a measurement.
{"formula": "DyPS4", "space_group": "I4_1/acd", "property": "point defect", "of": {"defect": "Ca on Dy's site", "site": ["Dy", "8a", 0, 0.25, 0.375]}, "method": {"name": "r²SCAN supercell at one k-point, searched from several starting structures in PBEsol, corrected for its size, and set against HSE06's band edges", "program": "VASP 6.6.1, with our DFT code for the band edges and the permittivity, and pydefect 0.10.1 for the correction", "known_error": "Twenty-four acceptors' levels were 0.26 eV from measured ones on average, and mostly too deep, and localised holes were up to 0.8 eV too deep; formation energies were 0.5 eV off for Schottky and Frenkel pairs, nearly all in halides, and a like calculation of neutral oxygen vacancies was 0.8 eV off."}, "notes": ["Charges from +1 to −1 were calculated, in a supercell of 48 atoms whose images lie 10.7 Å apart. There, at one mean-value k-point, away from Γ, VASP relaxed eleven defect structures with PBEsol, and then, with r²SCAN, the best at each charge that the defect held. A relaxation stops, often at its first step in the second functional, once it is predicted to gain under 4 meV more in the first or 8 meV in the second, and that gain is counted. One that runs out of steps may have up to 50 meV left. The size correction (after Kumagai and Oba) uses a static permittivity of 10.3 to 11.7 by axis. Of two sites it is on the one that is lowest at a charge of −1, by 0.01 eV in PBEsol. Its other charges were started only there, and on another site its levels may differ.", "Aligned by the mean electrostatic potential, HSE06's valence-band top lies 0.41 eV below r²SCAN's, and its conduction-band bottom 0.22 eV above r²SCAN's, whose gap is 2.58 eV with the supercell's settings. The 4f electrons of Dy are held in the core, so any band edge, level or trapping that they would bring is left out. Unless it is said below, a deep level stays put while those edges move, so its depth changes by that edge's shift.", "The remaining notes are on the crystal's structure and ground state.", "Dy is calculated as trivalent, with its 4f electrons held in the core, so their moment and levels are left out. Its PAW file is pslibrary's, regenerated with an added f projector that was set by agreement with VASP.", "The gap in r²SCAN is usually too narrow, but the 4f levels that are left out, above all Pr's and Tb's, can really lie inside a wide gap, and make the real one narrower still."], "caution": "Some of these results are doubtful; see the notes after them.", "structure": {"origin_choice": 2, "cell": {"a": 10.723, "c": 19.05}, "sites": [["Dy", "8a", 0, 0.25, 0.375], ["Dy", "8b", 0, 0.25, 0.125], ["P", "16e", 0.0376, 0, 0.25], ["S", "32g", 0.0661, 0.0042, 0.8394], ["S", "32g", 0.0878, 0.1134, 0.0033]], "relaxed_in": "r²SCAN", "starting_structure": "a measured one from the Crystallography Open Database"}, "values": {"host_band_gap_eV": 3.21, "stable_charges": [0, -1], "further_charges_may_be_stable": true, "transition_levels": [{"charges": "0/-1", "above_valence_band_eV": 0.61, "below_conduction_band_eV": 2.6, "kind": "hole localised at the defect"}], "formation_energy_with_fermi_level_at_valence_band_top_eV": {"+1": 0.88, "0": 0.86, "-1": 1.47}, "formation_energy_with_fermi_level_in_mid_gap_eV": -0.13, "growth_for_these_energies": {"favours_the_defect": "most", "chemical_potentials_from_elements_at_0_K_eV": {"Ca": -4.93, "Dy": -6.04}, "in_equilibrium_with": ["elemental S", "solid Ca₂P₂S₆ from the Materials Project"]}, "unpaired_electrons_outside_4f_shells": {"0": 1, "-1": 0}, "capture_of_a_carrier": {"charge_before": 0, "captures": "electron", "zero_phonon_line_eV": 2.6, "relaxation_energy_eV": 0.76, "mean_phonon_energy_meV": 35, "huang_rhys_factor": 21.4, "classical_barrier_to_nonradiative_capture_eV": 1.11, "emission_peak_if_radiative_eV": 1.84, "emission_width_at_300_K_eV": 0.5}}, "ground_state": {"method": "r²SCAN", "program": "our DFT code", "energy_above_hull_meV_per_atom": 0, "magnetic_order_without_4f_moments": "none"}, "notes_on_the_results": {"notes": ["At the level (0/−1) the hole is localised on a pair of S that were 3.61 Å apart. Its energy is taken from the orbital that it empties, in the distorted cell with that orbital filled, since r²SCAN would spread it out, and moves with the valence-band top from r²SCAN to HSE06. It isn't known whether the defect can turn positive, since no starting structure put a second hole into the first one's distortion.", "At a charge of −1, it has 8 S at 2.88 to 3.13 Å, where Dy had 8 S at 2.81 to 3.00 Å. At a charge of 0 the defect has the localised hole. It is shared by two S, which close from 3.61 to 3.08 Å and hold 38% of its orbital each.", "At a charge of +1 it or the atoms near it can rearrange, but the best such structure that was found misses being stable by 0.01 eV where it comes nearest: it has 8 S at 2.78 to 3.37 Å, where Dy had 8 S at 2.81 to 3.00 Å, and lies 0.4 Å off the site, and one S atom has moved 1.7 Å off its site, and two S have formed a bond of 2.19 Å.", "At a charge of 0 the defect can capture an electron from the conduction-band bottom, which frees 2.60 eV. The atoms then move, by 4.3 amu^½ Å in mass-weighted distance, and give 0.76 eV to phonons, so the emission peaks at 1.84 eV. Of that relaxation, 0.18 eV is the correction for the cell's size, mostly for the ions' polarisation beyond it. The motion and its forces are only those within the cell. By the forces that set off that motion, the phonons' mean energy is 35 meV, and so the Huang–Rhys factor is 21. That makes the band 0.39 eV wide at half its height in the cold, and 0.50 eV at 300 K. The two states' parabolas cross 1.1 eV up, which is the classical barrier to capture without light. Any error in HSE06's gap passes into these energies. Stiff modes rule the phonons' mean energy, so the Huang–Rhys factor is a lower bound. The electron is taken from its band's edge, though by this method it first traps itself in this crystal, by perhaps 0.24 eV, which would lower the zero-phonon line by as much. In our tests in GaN, this method's emission peaks were 0.15 to 0.9 eV too low.", "By this method a hole also traps itself in the perfect crystal, by 0.19 eV, so no more than the rest of its depth binds it to the defect.", "With the Fermi level less than 1.74 eV below the conduction-band bottom its energy is below zero, so it would form until it had pushed the Fermi level back.", "Only the nearest neighbours are listed, so longer bonds may be left out. HSE06 often makes so wide a gap too narrow, by a few tenths of an eV or, in the widest, by over 2 eV, so levels may lie further from one edge or both than is given, and one just inside the true gap may be missed. The edges' error also passes into the formation energies of charged states, and of those with a shallow or localised carrier."]}, "run_times": {"this_property": ["Our DFT code, r²SCAN single point (48 atoms, 16 k-points): 21 s on 4 vCPUs (Intel Xeon).", "Our DFT code, HSE06 single point with band energies (48 atoms, 2×2×2 k-mesh, bands at 2 k-points): 3.8 min on 32 vCPUs (AMD EPYC).", "Our DFT code, r²SCAN single point with band energies (48 atoms, 16 k-points, bands at 4 k-points): 16 s on 16 vCPUs (AMD EPYC).", "Our DFT code, r²SCAN DFPT Γ-point phonons, permittivity and Born charges with their ground state (48 atoms, 16 k-points, 16-point k-mesh for the field's response in a reduced basis): 17 min on 32 vCPUs (AMD EPYC).", "pydefect, finite-size charge corrections, 18 runs: 2 to 5 s each on 4 vCPUs, summing to 51 s.", "Its runs, timed or not, include those on the perfect crystal, and any on an element, but not those behind its hull of competing phases."]}}